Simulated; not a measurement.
{"formula": "ZrCoAs2", "space_group": "P4/nmm", "property": "orbital make-up of the electronic states", "method": {"name": "r²SCAN, with Löwdin's projections of the states", "program": "our DFT code", "known_error": "In our tests on 61 crystals, our DFT code and VASP agreed within 0.05 eV on a centre and 1 point on a share nine times in ten, but another choice of orbitals often changes a share by 10 to 60% of itself, and typically moves a centre by 0.1 eV, or by 0.3 for an early metal's d and 0.7 for a metal's p."}, "notes": ["Our DFT code projects the states on free atoms' orbitals, made orthogonal by Löwdin's method, and our own script averages over energy, so counts and shares are approximate.", "A shell's centre is the mean energy of the middle 80% of its filled states, over all its element's atoms, and its marks are the means around their 10% and 90% points. Its count includes its share of the bonds, so a formally empty shell has one too.", "Energies are from the Fermi level, and states are counted down to −12 eV, or −17 for Zr 4d, As 4s and As 4p. A shell may have gaps between its marks, so its centre is a mean and needn't be a level. Weight in a distant band can pull a mark far out, and the centre too.", "Densities of states are of both spins, and are converged to about 5%, except beside narrow peaks and in dips. Those at the Fermi level are averaged over about 0.1 eV, so beside a steep edge they take in its tail.", "The rest of the states lies in shells that aren't named, such as most elements' outer s, or in no orbital, as between the atoms. Most metals' empty p shells aren't projected on, so their neighbours' counts and shares take in part of that weight.", "The remaining notes are on the crystal's structure and ground state.", "r²SCAN puts the magnetic metals Cr, Fe and Co too low in energy beside many of their compounds, so one that has been made can seem unstable, most of all where that element is among its competing phases.", "r²SCAN can give a metal moments that are too large, or that the real one lacks, and can choose the wrong order."], "caution": "The crystal's structure or ground state is in some doubt; see the notes after the results.", "structure": {"origin_choice": 2, "cell": {"a": 3.837, "c": 8.839}, "sites": [["Zr", "2c", 0.25, 0.25, 0.2572], ["Co", "2a", 0.75, 0.25, 0], ["As", "2b", 0.75, 0.25, 0.5], ["As", "2c", 0.25, 0.25, 0.8493]], "relaxed_in": "r²SCAN", "starting_structure": "a calculated one from the Alexandria database"}, "values": {"filled_shells": {"Zr 4d": {"electrons_per_atom": 3.1, "centre_eV": -3.11, "lower_mark_eV": -8.6, "upper_mark_eV": -0.6}, "Co 3d": {"electrons_per_atom": 7.9, "centre_eV": -2.02, "lower_mark_eV": -4.4, "upper_mark_eV": -0.7}, "As 4s": {"electrons_per_atom": 1.6, "centre_eV": -11.95, "lower_mark_eV": -13.7, "upper_mark_eV": -6.4}, "As 4p": {"electrons_per_atom": 3.6, "centre_eV": -4.46, "lower_mark_eV": -7.3, "upper_mark_eV": -1.7}}, "states_at_the_fermi_level_per_eV_per_atom": 0.3, "mean_states_per_eV_per_atom_in_ranges_from_the_fermi_level": {"−1.5 to 0 eV": 0.84, "−0.3 to 0 eV": 0.29, "0 to 0.3 eV": 0.35, "0 to 1.5 eV": 0.48}, "shares_at_the_fermi_level_percent": {"Co 3d": 32, "As 4p": 29, "Zr 4d": 29, "As 4s": 4, "the rest": 6}, "states_at_the_fermi_level_per_eV_per_atom_of_its_element": {"Zr 4d": 0.34, "Co 3d": 0.38, "As 4s": 0.025, "As 4p": 0.17}}, "ground_state": {"method": "r²SCAN", "program": "our DFT code", "energy_above_hull_meV_per_atom": 53, "magnetic_order": "antiferromagnetic", "kind_of_order_is_decided_in_this_method": false}, "notes_on_the_results": {"notes": ["Within 1.5 eV of the Fermi level the density of states, per eV and atom and averaged over about 0.1 eV, is highest (1.24) at −0.70 eV. It stays above half of that from −1.58 to −0.43 eV, which reaches beyond those 1.5 eV. Within 1.5 eV of the Fermi level it is lowest (0.26) at −0.10 eV.", "The remaining notes are on the crystal's structure and ground state.", "The magnetic order is undecided, since the lowest states are too close to rank with confidence."]}, "run_times": {"this_property": ["Our DFT code, r²SCAN single point with density of states (16 atoms, 243 k-points, 1,156-point k-mesh for the density of states, spin-polarised): 72 s on 16 vCPUs (AMD EPYC)."]}}